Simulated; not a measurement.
{"formula": "DyTiSi", "space_group": "P4/nmm", "property": "orbital make-up of the electronic states", "method": {"name": "r²SCAN, with Löwdin's projections of the states", "program": "our DFT code", "known_error": "In our tests on 61 crystals, our DFT code and VASP agreed within 0.05 eV on a centre and 1 point on a share nine times in ten, but another choice of orbitals often changes a share by 10 to 60% of itself, and typically moves a centre by 0.1 eV, or by 0.3 for an early metal's d and 0.7 for a metal's p."}, "notes": ["Our DFT code projects the states on free atoms' orbitals, made orthogonal by Löwdin's method, and our own script averages over energy, so counts and shares are approximate.", "A shell's centre is the mean energy of the middle 80% of its filled states, over all its element's atoms, and its marks are the means around their 10% and 90% points. Its count includes its share of the bonds, so a formally empty shell has one too.", "Energies are from the Fermi level, and states are counted down to −17 eV. A shell may have gaps between its marks, so its centre is a mean and needn't be a level. Weight in a distant band can pull a mark far out, and the centre too.", "Densities of states are of both spins, and are converged to about 5%, except beside narrow peaks and in dips. Those at the Fermi level are averaged over about 0.1 eV, so beside a steep edge they take in its tail.", "The rest of the states lies in shells that aren't named, such as most elements' outer s, or in no orbital, as between the atoms. Most metals' empty p shells aren't projected on, so their neighbours' counts and shares take in part of that weight.", "The d shell of Dy is wide enough to take in part of the neighbours' states, so its weight in the filled states and at the Fermi level can be too high.", "The remaining notes are on the crystal's structure and ground state.", "Dy is calculated as trivalent, with its 4f electrons held in the core, so their moment and levels are left out. Its PAW file is pslibrary's, regenerated with an added f projector that was set by agreement with VASP.", "r²SCAN can give a metal moments that are too large, or that the real one lacks, and can choose the wrong order."], "caution": "The crystal's structure or ground state is in some doubt; see the notes after the results.", "structure": {"origin_choice": 2, "cell": {"a": 4.01, "c": 7.658}, "sites": [["Dy", "2c", 0.25, 0.25, 0.3486], ["Ti", "2a", 0.75, 0.25, 0], ["Si", "2c", 0.25, 0.25, 0.7635]], "relaxed_in": "r²SCAN", "starting_structure": "a calculated one from the Materials Project"}, "values": {"filled_shells": {"Dy 5d": {"electrons_per_atom": 2.2, "centre_eV": -1.79, "lower_mark_eV": -5.9, "upper_mark_eV": -0.3}, "Ti 3d": {"electrons_per_atom": 2.9, "centre_eV": -1.34, "lower_mark_eV": -3.7, "upper_mark_eV": -0.4}, "Si 3p": {"electrons_per_atom": 3.2, "centre_eV": -2.31, "lower_mark_eV": -3.8, "upper_mark_eV": -0.9}}, "states_at_the_fermi_level_per_eV_per_atom": 0.41, "mean_states_per_eV_per_atom_in_ranges_from_the_fermi_level": {"−1.5 to 0 eV": 0.78, "−0.3 to 0 eV": 0.54, "0 to 0.3 eV": 0.47, "0 to 1.5 eV": 0.67}, "shares_at_the_fermi_level_percent": {"Dy 5d": 43, "Ti 3d": 42, "Si 3p": 8, "the rest": 7}, "states_at_the_fermi_level_per_eV_per_atom_of_its_element": {"Dy 5d": 0.52, "Ti 3d": 0.52, "Si 3p": 0.099}}, "ground_state": {"method": "r²SCAN", "program": "our DFT code", "energy_above_hull_meV_per_atom": 0, "magnetic_order_without_4f_moments": "ferrimagnetic", "kind_of_order_is_decided_in_this_method": false}, "notes_on_the_results": {"notes": ["Within 1.5 eV of the Fermi level the density of states, per eV and atom and averaged over about 0.1 eV, is highest (1.46) at −0.60 eV. It stays above half of that from −0.93 to −0.23 eV. Within 1.5 eV of the Fermi level it is lowest (0.31) at −1.20 eV.", "The remaining notes are on the crystal's structure and ground state.", "The magnetic order is undecided, since the lowest states are too close to rank with confidence."]}, "run_times": {"this_property": ["Our DFT code, r²SCAN single point with density of states (24 atoms, 243 k-points, 768-point k-mesh for the density of states, spin-polarised): 2.5 min on 16 vCPUs (AMD EPYC)."]}}